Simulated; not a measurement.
{"formula": "HfMn0.5Al1.5", "space_group": "P6_3/mmc", "property": "random alloy", "of": {"alloy": "Hf(Mn1-xAlx)2", "x": 0.75}, "method": {"name": "r²SCAN on a special quasirandom cell of 48 atoms, at 0 K and without the entropy of mixing", "program": "The DFT code, and icet 4.0 for the arrangement", "known_error": "We have no test on such alloys, and in our tests on eight alloys of two metals, the mixing energy missed the measured or fitted one by 17 meV per atom on average, and by 48 in Cu–Au."}, "notes": ["In our tests on metals, r²SCAN made strong magnets' moments 14% too large on average, and gave moments to many that have no magnetic order, which can also shift a mixing energy.", "The distances are means over each shared site's 6 or 12 nearest atoms.", "Mn is spread evenly over 2 kinds of site, though real atoms may prefer one."], "structure": {"cell": {"a": 5.243, "c": 8.517}, "sites": [["Hf", "4f", "1/3", "2/3", 0.0651], [{"Mn": 0.25, "Al": 0.75}, "2a", 0, 0, 0], [{"Mn": 0.25, "Al": 0.75}, "6h", 0.8291, 0.6582, 0.25]], "relaxed_in": "r²SCAN", "starting_structure": "one between the relaxed HfMn2 and HfAl2, both begun in the structure of HfMn2, which is a measured one from the Crystallography Open Database"}, "values": {"mixing_energy_meV_per_atom": -29.5, "interaction_parameter_eV_per_shared_site": -0.236, "formation_energy_eV_per_atom": -0.461, "net_spin_moment_μB_per_atom": null, "mean_sizes_of_spin_moments_in_atomic_spheres_μB": {"Hf": 0.11, "Mn": 3.16}, "density_g_per_cm3": 8.07, "volume_Å3_per_atom": 16.9, "volume_above_vegards_law_percent": 0.8, "mean_nearest_neighbour_distances_Å": {"Hf–Mn": 3.06, "Hf–Al": 3.06, "Mn–Mn": 2.52, "Mn–Al": 2.6, "Al–Al": 2.66}}, "ground_state": {"method": "r²SCAN", "program": "dft", "energy_above_hull_meV_per_atom": 28}, "notes_on_the_results": {"notes": ["Among measured and predicted phases the hull is of Hf2MnAl3 (P6_3/mmc), and lies 57 meV per atom below the end members in this structure, from which the mixing energy is taken.", "The mixing energy takes the end members on the cell's own k-points, and would be −29.8 meV per atom with them on their usual meshes. In our tests on small cells of metals, the k-points left errors of up to 4 meV per atom in the mixing energy.", "The cell's spins were started in the antiferromagnetic order that was found for HfMn2. No other start was tried, so a lower state may exist, and a real alloy's spins may be disordered. The mixing energy is taken from each end member's own lowest state, which for HfAl2 has no moments.", "Of its spins, 1 of the 3 on Hf ended reversed.", "The cell's net moment of 0.08 μB per atom doesn't count as a value, since it depends on how this one arrangement shares the atoms between the two directions of spin.", "The structure is the supercell's average, in HfMn2's symmetry, and the atoms lie up to 0.15 Å from its sites. A learned potential took the relaxation's first steps, and DFT finished it.", "The formation energy is relative to hcp Hf, fcc Al and antiferromagnetic δ-Mn (lower in r²SCAN than its usual form).", "The crystal lies 28 meV per atom above another structure of this formula, one from Alexandria in space group P6_3/mmc. That structure has a formation energy of −0.489 eV per atom and 16.9 Å³ per atom, and is listed with 12 atoms in its primitive cell. On its own mesh of k-points, that structure's gap is zero in r²SCAN."]}, "run_times": {"this_property": ["r²SCAN single point, 4 runs (12 atoms, spin-polarised): from 23 s (75 k-points) to 57 s (320 k-points, light settings) on 4 vCPUs (AMD EPYC), summing to 2.6 min.", "r²SCAN single point, 2 runs (12 atoms, 320 k-points, spin-polarised, light settings): 75 s to 5.0 min each on 16 vCPUs (AMD EPYC).", "r²SCAN single point (24 atoms, 160 k-points, spin-polarised, light settings): 6.0 min on 32 vCPUs (AMD EPYC).", "r²SCAN relaxation, 9 runs (spin-polarised): from 12 s (12 atoms, 320 k-points, 6 steps) to 80 s (12 atoms, 320 k-points, 8 steps) on 16 vCPUs (AMD EPYC), summing to 5.8 min.", "r²SCAN single point, 8 runs (12 atoms, 320 k-points, light settings): from 14 s to 82 s (spin-polarised) on 4 vCPUs (AMD EPYC), summing to 4.0 min.", "r²SCAN single point, 28 runs (spin-polarised): from 10 s (12 atoms, 600 k-points) to 58 s (24 atoms, 160 k-points, light settings) on 16 vCPUs, summing to 12 min.", "r²SCAN single point with band energies (24 atoms, 224 k-points, bands at 135 k-points, spin-polarised): 96 s on 16 vCPUs (Intel Xeon).", "r²SCAN single point with density of states (24 atoms, 54 k-points, 432-point k-mesh for the density of states, spin-polarised): 75 s on 16 vCPUs (Intel Xeon).", "r²SCAN+SOC single point with density of states (24 atoms, 54 k-points, 432-point k-mesh for the density of states): 24 min on 16 vCPUs (Intel Xeon).", "The learned potential PET-MAD, first guess at the structure, which DFT may not use (12 atoms): 13 s on 4 vCPUs (Intel Xeon).", "r²SCAN single point, 7 runs (12 atoms): from 6 s (75 k-points, spin-polarised) to 40 s (500 k-points) on 4 vCPUs, summing to 2.4 min.", "r²SCAN single point, 2 runs (spin-polarised): 38 s (24 atoms, 250 k-points) and 10 min (48 atoms, 5×5×5 k-mesh) on 16 vCPUs.", "r²SCAN relaxation, 2 runs: 7 s (12 atoms, 245 k-points, 5 steps) and 17 min (48 atoms, 4×4×4 k-mesh, spin-polarised, 6 steps) on 16 vCPUs (Intel Xeon).", "r²SCAN relaxation, 2 runs (12 atoms): 18 s (100 k-points, 3 steps) and 31 s (144 k-points, 7 steps) on 4 vCPUs (Intel Xeon).", "r²SCAN single point with band energies, 2 runs (12 atoms, 320 k-points): 7 s (bands at 125 k-points) and 9 s (bands at 318 k-points) on 16 vCPUs (AMD EPYC).", "r²SCAN single point with band energies (12 atoms, 320 k-points, bands at 14 k-points): 24 s on 4 vCPUs (Intel Xeon).", "The learned potential PET-OMat, relaxations of the shaken end members, with the choice of their supercell (48 atoms): 33 s on 4 vCPUs (AMD EPYC).", "icet and the learned potential PET-OMat, search for a special quasirandom structure, and its relaxation to start DFT from (48 atoms): 49 s on 4 vCPUs (AMD EPYC).", "Together these used 25 vCPU-hours.", "Of these, the runs added for a random alloy's supercell (methods run: r²SCAN, a learned potential) used 18 vCPU-hours.", "A calculation may also rest on runs that weren't added for it.", "Its runs, timed or not, include those on its pure end members."]}}